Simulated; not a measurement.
{"formula": "Hf2Zr3Si4", "space_group": "P2_1/c", "property": "plasma frequency and Fermi velocity", "method": {"name": "r²SCAN", "program": "The DFT code and BoltzTraP2 26.3.1", "known_error": "In our tests on 28 metals, its plasma frequencies missed the measured ones by 13% in the median and were mostly too high, most of all in the magnets Fe and FeSn, at 1.7 and 2.6 times the measured."}, "notes": ["BoltzTraP2 interpolated the bands from 488 irreducible k-points. The sums over the Fermi surface are at 300 K, without spin–orbit coupling. The plasma frequency is Drude's, unscreened. All electrons are taken to have one mean free path λ, which isn't calculated. Correlations that make electrons heavier are left out."], "values": {"plasma_frequency_eV": 3.08, "rms_fermi_velocity_1e5_m_per_s": 3.76, "resistivity_times_mean_free_path_1e-16_ohm_m2": 20.2, "lowest_plasma_frequency_eV": 2.7, "highest_plasma_frequency_eV": 3.59, "resistivity_times_mean_free_path_along_best_axis_1e-16_ohm_m2": 14.9, "resistivity_times_mean_free_path_along_worst_axis_1e-16_ohm_m2": 25.5}, "structure": {"cell": {"a": 7.078, "b": 7.1, "c": 6.864, "beta": 108.09}, "sites": [["Hf", "4e", 0.3065, 0.1772, 0.4265], ["Zr", "2a", 0, 0, 0], ["Zr", "4e", 0.2527, 0.6827, 0.2543], ["Si", "4e", 0.0174, 0.1243, 0.6269], ["Si", "4e", 0.4218, 0.5255, 0.6391]], "relaxed_in": "r²SCAN", "starting_structure": "a calculated one from the Alexandria database"}, "ground_state": {"method": "r²SCAN", "program": "dft", "energy_above_hull_meV_per_atom": 56, "magnetic_order": "none"}, "notes_on_the_results": {"notes": ["The plasma frequency is 3.59 eV at 12° from a, 2.88 along b and 2.70 at 12° from the normal to the ab plane, with a root mean square of 3.08. On their own k-mesh, these sums have 0.47 states per eV and atom at the Fermi level.", "The resistivity times λ is 14.9 × 10⁻¹⁶ Ω m² at 11° from a, 23.4 along b and 25.5 at 11° from the normal to the ab plane, with a harmonic mean of 20.2."]}, "run_times": {"this_property": ["r²SCAN single point with band energies, 5 runs (18 atoms, 150 k-points): from 14 s (bands at 75 k-points) to 62 s (bands at 320 k-points) on 16 vCPUs, summing to 3.3 min.", "BoltzTraP2, band interpolation and Boltzmann transport, 3 runs (18 atoms, 8 bands): from 2 s (75 irreducible k-points) to 3 s (488 irreducible k-points) on 4 vCPUs (AMD EPYC), summing to 7 s.", "Together these used 54 vCPU-minutes."]}}